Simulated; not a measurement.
{"molecule": "CuCl(NH3)", "what": "The cross section and rate for the ionisation of amminechlorocopper by electrons, with its polarisability, in the gas", "formula": "H3ClCuN", "ligands": {"NH3": "ammine"}, "about": "Each species is calculated as one molecule in vacuum, in its lowest form found. Molecules are chosen to fill series, and some have never been made.", "series": ["The ions of MCl(NH3), in the gas", "The ions of Cu(NH3)X, in the gas", "The ions of CuClL (L neutral), in the gas"], "method": {"structure": "The lowest form found of the neutral, a singlet, from starts that the learned potential OrbMol-v2 proposed. It was relaxed in ωB97X-D3(BJ), in PySCF.", "cross_section": "The binary-encounter-Bethe (BEB) model of Kim and Rudd (Phys. Rev. A 50, 3954), a formula with no fitted constant, on the binding and kinetic energies of Hartree–Fock orbitals from PySCF 2.15.1. Those are in def2-TZVP. The level with the largest share (82%) of the orbital that ωB97X-D3(BJ)'s ion lacks is moved to ωB97M-V's vertical ionisation energy, as is any that lies above that, and the others keep Hartree–Fock's energies, which are often too deep. The rates depend strongly on those levels, so they're rougher than the peak. It's the total over all the ions that a collision gives, but leaves out excitation followed by autoionisation. Orbitals of like energies are listed together. Atoms beyond Ne have that basis uncontracted, and SBKJC core potentials, after Huo and Kim (Chem. Phys. Lett. 319, 576). Ionisation from those cores is left out.", "on_G₀W₀'s_levels": "The same sum, on ωB97X-D3(BJ)'s orbitals in that basis, with their binding energies from PySCF's G₀W₀ (density-fitted, by analytic continuation), and with no level moved. Each estimates a band of the photoelectron spectrum, without spin–orbit coupling, though beyond about 20 eV a real band often breaks up into satellites. Levels that DFT puts deeper than 40 eV only keep DFT's energies, and are marked so. A level's make-up is Löwdin's, in the free atoms' orbitals.", "dipole_and_polarisability": "ωB97M-V without its VV10 term, in PySCF, with all electrons in x2c-TZVPPall and diffuse functions. The polarisability is the electronic part alone, from the dipole in small static fields."}, "checks_against_measurements": ["On 1 measured peak cross section of a transition metal's compound, BEB on Hartree–Fock's levels is off by 0.30 Å² (2.0%), but that is too few to judge. BEB on G₀W₀'s levels is off by 9.7%.", "The rates, and the cross sections away from the peak, aren't checked.", "On 23 measured first photoelectron bands of transition metals' compounds (mostly closed shells), G₀W₀ is off by a mean of 0.25 eV (2.6%) and at most 0.7 eV, which passes the limit of 5% that was set beforehand. Their deeper levels aren't checked.", "On 16 measured polarisabilities (of hydrides, halides, three metallocenes and OsO4), ωB97M-V is off by a mean of 0.31 Å³ (3.6%), which passes the limit of 6% that was set beforehand, as do its trends. It had no case like this one, so this counts as unchecked."], "doubts": ["Some of these results are doubtful; see the notes after them."], "vertical_ionisation_energy_eV": {"ωB97M-V": 8.95, "PBE0-D3(BJ)": 8.79, "r²SCAN-D4": 8.66, "B2GP-PLYP-D3(BJ)": 9.7, "CCSD(T)": 9.22}, "Hartree–Fock_orbitals_[binding_eV,kinetic_eV,electrons]": [[9.8, 41.0, 4, "moved to the ionisation energy"], [10.2, 89.7, 2], [12.3, 135.6, 2], [13.4, 256.2, 4], [13.7, 236.7, 4], [16.2, 70.0, 2], [19.9, 38.0, 4], [26.3, 15.8, 2], [33.8, 49.6, 2], [91.9, 137.3, 6], [140.6, 72.1, 2], [425.7, 601.8, 2]], "BEB_cross_section_Å²": {"10 eV": 0.31, "12 eV": 1.03, "15 eV": 2.15, "20 eV": 3.85, "30 eV": 6.44, "50 eV": 8.83, "70 eV": 9.55, "100 eV": 9.59, "200 eV": 8.24, "500 eV": 5.33, "1000 eV": 3.39}, "its_peak": {"eV": 85, "Å²": 9.65}, "BEB_rate_coefficient_for_Maxwellian_electrons_m³_per_s": {"kT = 2 eV": {"value": 4.7e-16, "with_the_methods'_highest_and_lowest_ionisation_energies": [3.1e-16, 5.5e-16]}, "kT = 3 eV": {"value": 3e-15, "with_the_methods'_highest_and_lowest_ionisation_energies": [2.3e-15, 3.4e-15]}, "kT = 5 eV": {"value": 1.6e-14, "with_the_methods'_highest_and_lowest_ionisation_energies": [1.3e-14, 1.7e-14]}, "kT = 10 eV": {"value": 7e-14, "with_the_methods'_highest_and_lowest_ionisation_energies": [6.3e-14, 7.3e-14]}}, "on_G₀W₀'s_levels": {"G₀W₀_levels_[binding_eV,kinetic_eV,electrons,make-up]": [[8.9, 156.5, 2, "55% Cu 3d, 22% Cl 3p"], [9.0, 95.2, 4, "73% Cl 3p, 26% Cu 3d"], [9.9, 259.0, 4, "100% Cu 3d"], [10.6, 185.5, 4, "73% Cu 3d, 26% Cl 3p"], [11.0, 76.6, 2, "65% Cl 3p, 23% Cu 3d"], [15.0, 58.3, 2, "77% N 2p"], [19.1, 37.9, 4, "66% N 2p, 30% H 1s"], [22.3, 16.0, 2, "93% Cl 3s"], [30.3, 50.5, 2, "61% N 2s, 35% H 1s"], [78.6, 137.1, 6, "100% Cu 3p", "DFT's"], [122.4, 71.9, 2, "99% Cu 3s", "DFT's"], [394.5, 601.4, 2, "100% N 1s", "DFT's"]], "BEB_cross_section_Å²": {"10 eV": 0.217, "12 eV": 0.897, "15 eV": 2.01, "20 eV": 3.7, "30 eV": 6.45, "50 eV": 9.16, "70 eV": 10.1, "100 eV": 10.4, "200 eV": 9.24, "500 eV": 6.14, "1000 eV": 3.95}, "its_peak": {"eV": 97, "Å²": 10.4}, "BEB_rate_coefficient_for_Maxwellian_electrons_m³_per_s": {"kT = 2 eV": 4.1e-16, "kT = 3 eV": 2.7e-15, "kT = 5 eV": 1.5e-14, "kT = 10 eV": 7e-14}, "agreement": "Its first level, at 8.86 eV, is 2% below ωB97M-V's vertical ionisation energy without its spin–orbit shift. Its peak is 8% above that on Hartree–Fock's levels, and its rate at kT = 3 eV is 9% below theirs."}, "in_ωB97M-V": {"dipole_moment_D": 9.01, "mean_polarisability_Å³": 7.5}, "atoms_in_ωB97X-D3(BJ)_Å": "Cu 0.000 0.000 0.000; Cl -0.785 -0.914 1.709; N 0.733 0.855 -1.597; H 0.112 0.744 -2.393; H 1.631 0.456 -1.851; H 0.870 1.851 -1.453", "notes_on_the_results": {"doubts": ["The double hybrid lies 0.75 eV outside the other functionals' range for the vertical ionisation energy. Either side may be wrong, as where one determinant describes a species badly.", "In B2GP-PLYP-D3(BJ), CuCl(NH3)⁺ at the neutral's structure slid away from the electronic state that it started in."]}, "run_times": ["ωB97X-D3(BJ) relaxations of a neutral species, with its vibrations, and its single points in four functionals and with spin–orbit coupling, and its ions at that structure, its Hartree–Fock orbitals and its dipole in small fields, in PySCF (6 atoms): 274 s on 4 vCPUs (AMD EPYC).", "ωB97X-D3(BJ) single points of a neutral and its cation, with the neutral's Hartree–Fock orbitals and G0W0 levels, in PySCF (6 atoms): 39 s on 4 vCPUs (Intel Xeon)."]}